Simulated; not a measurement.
{"fragment": "Ni(cyclo[CCHCHCHCH])Cp", "formula": "NiC10H9", "abbreviations": {"Cp": "cyclopentadienyl, C5H5"}, "face": "NiSi₂(111)", "about": "Part of a network of reactions for the thermal atomic layer deposition of NiSi2 on itself. The slab was cut from the crystal at rev-vdW-DF2's lattice (a = 5.437 Å), and is 10.9 Å thick, with its lowest 50% of atoms held and Si outermost. In rev-vdW-DF2 it had the lowest surface energy of 18 endings of 9 low-index faces that aren't polar, each in its smallest cell, at chemical potentials midway between those of the film's equilibria with its two neighbouring solids. In rev-vdW-DF2's tests of this slab with Cl, CO and an adatom, a finer k-mesh than the energies' moved an energy of adsorption by up to 0.02 eV (2.5%), a wider cell (where the site was the same) by 0.009 eV (1.1%), and more held layers by 0.01 eV (1.2%), where the percentages are of those energies' mean size.", "method": "Plane-wave PAW DFT. rev-vdW-DF2 made the structures and vibrations, from starts that learned potentials proposed, and r²SCAN+rVV10, optB88-vdW and RPBE are single points on those structures. optB88-vdW is close kin to rev-vdW-DF2, so their agreement shows little, and RPBE has no dispersion, so it binds large fragments too weakly. A star marks what is adsorbed. Each fragment is alone in its cell on a clean face, where a film that grows is crowded and rough. Energies are electronic, with no zero-point energy unless they say so. The slab is Ni48Si96, with its lowest 72 atoms held, in a cell of 1.54 nm² by 30 Å, with a dipole correction. Its k-mesh is 2×2 shifted for structures and 2×2 shifted for energies, which are extrapolated from a Gaussian smearing of 0.2 eV. Each energy had a search for lower electronic states. rev-vdW-DF2's also tested for a magnet, and the other methods have spin only where it found one. Free molecules and solids were relaxed in rev-vdW-DF2 too, in cells and meshes of their own, and each method has one cutoff for them and the slab. Atoms count as bonded within 1.22 times the sum of their covalent radii plus 0.1 Å, and hollows of different stacking aren't told apart. Wavenumbers are with the slab held still, so by the reduced mass the stretch of a bond to one of its atoms is too low, by up to about half where that atom is much the lighter.", "search": "The learned potential PET-MAD relaxed 112 starts, which were made by docking it at random sites. It then tried 96 changes to the lowest. Another learned potential relaxed 144 more starts. DFT relaxed 4 of the proposed structures.", "known_errors": ["Against 9 binding energies of H, O and small molecules on Ru, Rh and Ir, derived from measurements, the mean absolute error was 0.33 eV (29% of the mean size) in rev-vdW-DF2, 0.49 (43%) in r²SCAN+rVV10, 0.33 (29%) in optB88-vdW and 0.29 (25%) in RPBE. In rev-vdW-DF2, all of them were too strong. RPBE's error is mostly that of NH₃ and two alkanes, which it binds too weakly or not at all. In rev-vdW-DF2, 7 differences between them of over 0.2 eV (0.61 on average) were 25% off, and 100% had the right sign. So rev-vdW-DF2 missed our pass mark (0.2 eV and 25%, with differences under 50% off and 85% right in sign). Trends between faces are barely tested. No measured case had a halogen, a precursor or a large ligand, or was on Mo or a compound.", "In all 26 whole reactions that were checked against tabulated enthalpies (of metal halides, carbonyls and RuO₄), all four methods put the way from the gaseous precursor to the film too far uphill, by a mean 1.6 to 1.9 eV a molecule (47% to 57% of the mean size). Their spread doesn't show this error, and how it's shared among the steps is unknown.", "A random 75 early fragments were searched again, about three times as hard and from another seed. In rev-vdW-DF2 that found a state over 0.1 eV lower (3% of a mean formation energy) in 6 of them, by at most 0.8 eV. The larger ones among them had had about 50 to 65 starts on PET-MAD, where later ones have 112."], "first_starts_that_became_something_else_on_PET-MAD": {"Ni(Cp)* + cyclo[CCHCHCHCH]*": 2, "Ni(cyclo[CCHCHCHCH])2* + H*": 2, "Ni(cyclo[CCCHCHCH])(Cp)* + H*": 1, "Ni(cyclo[CCHCHCHCH])* + (Cp)*": 1}, "formation_energy_eV": {"reaction": "Ni(solid) + 10 CH4(g) → Ni(cyclo[CCHCHCHCH])(Cp)* + 15.5 H2(g)", "rev-vdW-DF2": 10.98, "r²SCAN+rVV10": 12.36, "optB88-vdW": 10.81, "RPBE": 13.57, "range": "2.76 eV, 23% of their mean size (1.55 eV without RPBE)", "signs": "agree"}, "in_rev-vdW-DF2": {"bonded": "Ni to 1 Ni and 2 Si; C to 1 Si (×2)", "bonds_to_the_slab_Å": {"Ni1–Si(s)": [2.32, 2.41], "Ni1–Ni(s)": [2.51], "C2–Si(s)": [1.98], "C12–Si(s)": [1.87]}, "own_bonds_Å": {"Ni1–C4": 2.17, "C2–C4": 1.51, "Ni1–C6": 2.14, "C4–C6": 1.41, "C6–C8": 1.46, "C2–C10": 1.49, "C8–C10": 1.36, "Ni1–C12": 2.16, "C12–C13": 1.44, "C13–C15": 1.4, "C15–C17": 1.41, "Ni1–C19": 2.25, "C12–C19": 1.45, "C17–C19": 1.42}, "bader_charge_e": -1.4, "bader_charges_e": {"Ni1": 0.21, "C2": -0.54, "C4": -0.12, "C6": -0.12, "C8": -0.03, "C10": -0.05, "C12": -0.83, "C13": -0.06, "C15": -0.05, "C17": -0.05, "C19": -0.14}, "work_function_eV": {"clean": 4.74, "with_it": 4.48}, "d_band_centre_of_the_bonded_atoms_when_clean_eV": -2.66, "largest_move_of_a_slab_atom_Å": 0.2, "poses_and_their_eV_above_it_on_the_structures_mesh": [["Ni to 1 Ni and 2 Si; C to 1 Si (×2)", 0.0], ["Ni to 1 Ni and 2 Si; C to 1 Si (×2)", 0.05], ["Ni to 1 Ni and 2 Si; C to 1 Si (×3)", 0.06], ["Ni to 1 Ni and 1 Si; C to 1 Si (×3)", 0.28]], "structure_Å": "Ni1 0.00 0.00 1.50; C2 1.64 -2.82 2.03; H3 1.46 -3.84 2.43; C4 0.55 -1.87 2.45; H5 -0.46 -2.24 2.65; C6 1.15 -0.79 3.13; H7 0.64 -0.13 3.84; C8 2.59 -0.98 3.11; H9 3.31 -0.27 3.52; C10 2.88 -2.18 2.54; H11 3.88 -2.60 2.40; C12 -1.08 1.84 1.81; C13 -0.30 2.51 2.83; H14 0.41 3.32 2.63; C15 -0.62 1.98 4.08; H16 -0.19 2.28 5.03; C17 -1.57 0.95 3.90; H18 -2.03 0.35 4.68; C19 -1.84 0.82 2.51; H20 -2.70 0.29 2.10; Ni(s) -0.37 0.51 -0.94; Si(s) -1.36 -1.36 0.04; Si(s) 1.77 0.46 0.06; Si(s) 1.80 -3.21 0.09; Si(s) -1.41 2.39 0.06"}, "run_times": ["a search for a fragment's poses with the learned potential PET-MAD (164 atoms): 1,600 s on 16 vCPUs (AMD EPYC).", "relaxations with a learned potential, and not DFT (164 atoms): 40 s on one shared H100.", "rev-vdW-DF2 relaxation of a slab, 5 runs (144 to 164 atoms): 56 to 630 s each on 16 vCPUs (AMD EPYC).", "rev-vdW-DF2 single point on a slab, with a search for lower electronic states, 3 runs (144 to 164 atoms): 43 to 593 s each on 16 vCPUs (AMD EPYC).", "r²SCAN+rVV10 single point on a slab, with a search for lower electronic states, 2 runs (144 to 164 atoms): 229 to 247 s each on 16 vCPUs (AMD EPYC).", "optB88-vdW single point on a slab, with a search for lower electronic states, 2 runs (144 to 164 atoms): 49 to 94 s each on 16 vCPUs (AMD EPYC).", "RPBE single point on a slab, with a search for lower electronic states, 2 runs (144 to 164 atoms): 35 to 49 s each on 16 vCPUs (AMD EPYC).", "rev-vdW-DF2 force constants of an adsorbate by finite differences in the DFT code, 4 runs (164 atoms): 915 to 1,436 s each on 16 vCPUs (AMD EPYC)."]}